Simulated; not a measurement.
{"formula": "ZrSiTe4", "space_group": "Cmc2_1", "property": "electronic permittivity and Born charges", "method": {"name": "HSE06 perturbation theory, with the ions held, on the structure from r²SCAN+rVV10", "program": "dft", "known_error": "In our tests of HSE06 on 19 crystals without moments, the electronic permittivity was typically 2% from the measured one, and at worst 35% too low."}, "notes": ["The structure's stability wasn't tested in HSE06.", "The values leave out spin–orbit coupling.", "The remaining notes are on the crystal's structure and ground state.", "Without spin–orbit coupling, a narrow gap in r²SCAN+rVV10 of a compound of Sb, Te, Hg or Tl can be too wide as well as too narrow."], "caution": "Some of these results are doubtful; see the notes after them.", "values": {"electronic_permittivity": null, "refractive_index": null, "principal_refractive_indices": null, "birefringence": null, "reflectance_below_the_gap": null, "electronic_polarisability_Å3_per_formula_unit": null, "electronic_permittivity_tensor": null, "born_charges_e": null}, "structure": {"cell": {"a": 3.977, "b": 16.096, "c": 10.984}, "sites": [["Zr", "4a", 0, 0.1546, 0], ["Si", "4a", 0, 0.2691, 0.1919], ["Te", "4a", 0, 0.1258, 0.7218], ["Te", "4a", 0, 0.2194, 0.4183], ["Te", "4a", 0, 0.3986, 0.6863], ["Te", "4a", 0, 0.4807, 0.4676]], "relaxed_in": "r²SCAN+rVV10", "starting_structure": "a calculated one from the Alexandria database"}, "ground_state": {"method": "r²SCAN+rVV10", "program": "dft", "energy_above_hull_meV_per_atom": 14, "magnetic_order": "none"}, "notes_on_the_results": {"notes": ["The numbers that follow are only as calculated, and are too unsure to count as results. The response to a field didn't converge with the k-points of our usual mesh, and no finer one was run.", "Electronic permittivity ε∞, with the ions held: 11.95 along a, 8.55 along b and 12.17 along c, with a mean of 10.89. Well below the gap and above the vibrations, the mean gives a refractive index of 3.300, and the birefringence is 0.565. Light that passes straight through the layers has indices of 3.457 and 3.489, which differ by 0.031.", "Born charges in e, as means over directions: Zr +1.96 (principal values +0.41, +1.95 and +3.52), Si +2.21 (principal values +1.19, +2.40 and +3.05), Te1 −1.22 (principal values −2.01, −1.27 and −0.39), Te2 −1.85 (principal values −2.53, −2.37 and −0.65), Te3 −0.92 (principal values −1.76, −0.82 and −0.17), Te4 −0.18 (principal values −1.37, −0.15 and +0.98).", "Where the gap without exact exchange is narrow or closed, as it is here, HSE06's electronic permittivity can be far off."]}, "run_times": {"this_property": ["HSE06 single point (12 atoms, 24 k-points): 37 s on 16 vCPUs (Intel Xeon).", "HSE06 DFPT permittivity and Born charges with their ground state (12 atoms, 24 k-points): 19 min on 32 vCPUs (Intel Xeon).", "Together these used 11 vCPU-hours."]}}